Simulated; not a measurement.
{"film": "amorphous In–Al oxide (In:Al = 2:1)", "defect": "an oxygen vacancy", "series": "Oxygen vacancies in amorphous In–Al oxide (In:Al = 2:1), from site to site", "method": "Plane-wave PAW DFT in our DFT code, at the one k-point (¼, ¼, ¼) and at the film's own fixed lattice. r²SCAN found the structures, with the middle of a smooth cutoff at 330 eV in the searches and then at 540 eV. HSE06, DD-PBE0 and HISS are single points at those structures, at 510 eV. DD-PBE0 has 1/ε∞ = 0.284 of exact exchange, by the film's calculated ε∞, and HISS is a double range-separated hybrid. An even number of electrons was relaxed without spin, and then tested for a lower magnetic state in r²SCAN, but in the hybrids only at saddles with a narrow gap. \"HSE06, relaxed\" is no single point, but has each structure converged again in HSE06. At each charge DFT relaxed starting structures about the site, and for a full shell that stayed there a learned potential proposed more. The lowest form at the site was taken, which needn't be the lowest in the cell. Where hops were searched, it then settled, step by step, into any lower minimum that it reaches with its electrons kept, either over less than 0.2 eV or, if that minimum is no hop away, by a way no higher than its lowest hop. Values are for the settled form unless they say otherwise. A vacancy lies at that O site of the perfect film which is left over when all O are matched to those by the least movement, so it can move while trapped electrons stay on some of the same metals. An ionised one often settles at another site, and its main level then includes that move. Annealing, which wasn't done, would let an ionised one find lower sites and the glass close up further about it, and so raise its levels. Where no other start held two electrons, some moved metals or an O by 1 to 3 Å to make room for them, and how fast such a form arises is unknown. A formation energy has the Fermi level at the conduction edge, counts O from ½O₂ and H from ½H₂ at rest, and has Kumagai and Oba's correction for a charge's images. A level (q/q′) is the Fermi level at which those charges tie. Levels are counted from the same method's conduction edge in the perfect cell, with its atoms at rest, so a negative one is in the gap and a positive one in the band. That edge is at Γ, from a 2×2×2 mesh. Electrons that spread over more than a quarter of the atoms are the band's, and give no value. Atoms' shares and charges, lengths and harmonic wavenumbers are r²SCAN's. A free energy adds the ideal gas and three modes for each atom that comes or goes, and no other change in the film's vibrations or edges. To see whether the glass itself had relaxed, each full shell's form was undone, with any missing O put back in the best of up to 25 holes. A form one hop away wasn't, and may include such a gain. It's the end of one of the lowest few hops, and others may end lower. A metal counts as bonded to O and to H within 2.65 and 2.45 Å for In and 2.35 and 2.2 Å for Al. A bond to O is broken or made if it passes that by 0.15 Å on both sides. Coordinates are in Å from the O, the vacant site, the H or the middle of two H.", "film's_making": "The film is modelled by 6 cubic and periodic cells of 150 atoms, with no surface and no hydrogen of their own. They're fully oxidised (In at +3, Al at +3), so no cation dopes them, and they have no carriers. A learned potential cooled each from a melt, at 30 K/ps from 1,900 to 700 K, at no pressure. Its cations began mixed at random, and cells so small can't show whether they would separate. r²SCAN relaxed the cells to zero pressure, though a cube keeps a shear stress, mostly of 1 to 2 GPa, and aged them: it put a vacancy (neutral, and +2) or a proton at each O, or a hydride beside each metal atom, relaxed, undid that and relaxed again, and kept forms that were over 0.04 eV lower with no O–O or metal–metal bond. A wider search can still find lower ones. A sputtered or ALD film isn't made so, and its structure may differ.", "known_errors": "A random sample of defects was repeated, across some tens of amorphous oxides of In or Sn with various other cations. At the same structures, 34 r²SCAN levels differed in VASP by 0.03 eV, and 70 formation energies by 0.05 (root mean squares; 2 and 4% of the gap). From each method's conduction edge, 136 levels lay on average 0.53 eV higher in r²SCAN than in the RPA with G₀W₀'s edge, and 0.38 higher in HSE06 (20 and 14% of G₀W₀'s gap). DD-PBE0's and HISS's differed from the RPA's by 2 and 4% of it (root mean squares), though their gaps are 19 and 23% wider. None of those was a one-electron level, or that of a hydroxyl's own search. The following tests are of the same methods in amorphous In–Ga–Zn oxides, and not in this film. At 34 sites r²SCAN's search was repeated with twice the effort and another seed. Of their 60 forms, 49 kept their energy within 0.05 eV. Seven came out lower, by up to 0.4 eV (about 30% of r²SCAN's gap), and four higher, by up to 0.75. Forms in five compositions were relaxed again in cells eight times as large, in r²SCAN at the lower cutoff and with no new search. Some bare vacancies then gave their electrons to the band, and fell by 0.4 to 1.5 eV (30% of r²SCAN's gap or more), so the small cell can hold forms that a film wouldn't. They were all three neutral ones whose filled level lay within 0.3 eV of the conduction edge, three of 13 from there to 0.7, and seven of nine at +1 within 0.6, but none of 13 deeper forms. With electrons kept at the defect, 39 levels moved by 0.05 eV (root mean square; 4% of that gap), and 81 formation energies by 0.06, but 20 others, in which more than five atoms move over 0.5 Å, by 0.18 (15%). Where the ionised vacancy barely stays at its site, how far it settles depends on the search. ", "lab_check": "Nothing that this method gives for defects in this film has been checked against measurements. Against six measured amorphous oxides with Sn or Mg, HSE06's gaps were on average 31% too narrow, and HISS's and DD-PBE0's 12 and 15% off (root mean squares). What follows is of the same method in oxides of In, Ga and Zn alone. We found no measured thermodynamic level or formation energy of this defect in an amorphous film, so those and their trends with composition are unchecked. In crystalline ZnO, each method makes the vacancy deep, with no stable +1 charge, as is observed. Its filled level's depth there was 32% (1.0 eV) less than its absorption peak's energy in HSE06, which misses our bar of 0.8 eV, and 9 to 11% less in DD-PBE0 and HISS. With no bar set, 53 neutral vacancies' filled levels in amorphous InGaZnO₄ were compared with the mean optical depths of states in two sorts of transistor, which were put down to vacancies only by comparison with DFT. On average HSE06's were 17 and 31% too shallow, DD-PBE0's 36 and 13% too deep, and HISS's within 15%. HSE06's gap of amorphous InGaZnO₄ is 21% under measured ones, and DD-PBE0's and HISS's are 8 to 9% over.", "cell": {"atoms": "In40 Al20 O90", "side_Å": 12.48, "film's_density_g/cm³": 5.73}, "site": "cell 1, site 133 (In3), an O that was chosen at random, apart from its cell's others", "that_O_in_the_perfect_film": {"its_metals_(and_how_many_O_each_has)": "In at 2.11 Å (5 O), In at 2.11 Å (5 O), In at 2.22 Å (5 O)", "Bader_charge_e": -1.28, "electron's_potential_energy_over_the_mean_at_O_eV": 0.11, "atoms_within_3.5_Å_xyz": "O 0.00 0.00 0.00; In 1.39 1.41 0.70; In 0.22 -0.47 -2.04; In -2.21 0.12 0.12; In 1.63 -1.97 0.83; O -1.96 -0.48 -1.95; O 2.09 -1.40 -1.29; O 2.52 -0.30 1.47; O -0.05 1.60 -2.52; O 0.50 1.37 2.63; O -2.22 -1.22 1.70; O 0.09 -3.23 0.38; O 0.53 3.33 0.31; O -2.57 1.80 1.50"}, "cell's_gap_eV": {"r²SCAN": 1.71, "HSE06": 2.71, "DD-PBE0": 3.73, "HISS": 3.64, "HSE06, relaxed": 2.75}, "calculated_static_permittivity_in_the_correction": 13.7, "charges": [{"charge": "+2", "starting_structures": "27, of which 1 went to another place or bonding", "film's_change": {"furthest_move": "O by 1.35 Å", "move_over_0.5_Å": "1 O and 1 In", "bonds_broken": "4 In–O", "bonds_made": "2 In–O and 1 Al–O"}, "atoms_within_3.5_Å_xyz": "O 0.85 1.28 -1.57; In 1.46 1.57 0.50; In 0.40 -0.66 -2.15; O -1.59 -0.45 -1.68; In -2.55 -0.07 0.15; O 2.38 -0.24 1.29; O 1.99 -1.64 -1.21; O 0.50 1.34 2.49; In 1.74 -2.12 0.95; O -2.05 -1.21 1.79; O 0.09 -3.20 0.42; O -2.55 1.76 1.44; O 0.47 3.44 0.36", "formation_energy_eV": {"r²SCAN": 3.19, "HSE06": 3.24, "DD-PBE0": 4.15, "HISS": 4.25, "HSE06, relaxed": 3.27}, "of_which_the_images'_correction_in_r²SCAN_eV": 0.39, "a_lower_form_one_hop_away": {"hop": "the vacancy moves", "barrier_in_r²SCAN_eV": 0.74, "formation_energy_eV": {"r²SCAN": 2.62, "HSE06": 2.93, "DD-PBE0": 3.87, "HISS": 4.05, "HSE06, relaxed": 3.01}}}, {"charge": "+1", "starting_structures": "2, of which 1 gave electrons to the conduction band", "trapped_electrons": {"of_the_highest_filled_level": "In with 4 O has 27% (and gains 0.42 e), In with 4 O has 10% (and gains 0.18 e)", "closest_of_those_metals": "In–In at 3.44 Å, against 3.53 in the perfect film"}, "film's_change": {"furthest_move": "In by 0.60 Å", "move_over_0.5_Å": "1 In", "bonds_broken": "1 In–O", "bonds_made": "1 In–O and 1 Al–O"}, "trapped_electrons'_Kohn–Sham_level_eV": {"r²SCAN": -0.59, "HSE06": -1.04, "DD-PBE0": -1.93, "HISS": -1.52, "HSE06, relaxed": -1.15}, "formation_energy_eV": {"r²SCAN": 3.75, "HSE06": 3.71, "DD-PBE0": 4.22, "HISS": 4.51, "HSE06, relaxed": 3.73}, "of_which_the_images'_correction_in_r²SCAN_eV": 0.09}, {"charge": "0", "starting_structures": "32, of which 9 gave electrons to the conduction band", "trapped_electrons": {"of_the_highest_filled_level": "In with 4 O has 23% (and gains 0.67 e), In with 4 O has 16% (and gains 0.47 e)", "closest_of_those_metals": "In–In at 2.90 Å, against 3.53 in the perfect film"}, "film's_change": {"furthest_move": "In by 0.56 Å", "move_over_0.5_Å": "1 In", "bonds_broken": "2 In–O", "bonds_made": "1 In–O and 1 Al–O"}, "atoms_within_3.5_Å_xyz": "In 1.24 1.24 0.48; In 0.35 -0.24 -1.86; O -1.74 -0.48 -1.71; In -2.55 -0.06 0.15; O 0.47 1.38 2.50; O 2.20 -1.49 -1.22; In 1.86 -2.11 0.82; O 2.47 -0.38 1.61; O -2.09 -1.26 1.76; O -0.19 1.72 -2.64; O 0.21 -3.26 0.51; O 0.53 3.32 0.20; O -2.60 1.73 1.49", "trapped_electrons'_Kohn–Sham_level_eV": {"r²SCAN": -0.81, "HSE06": -1.38, "DD-PBE0": -2.29, "HISS": -1.89, "HSE06, relaxed": -1.44}, "formation_energy_eV": {"r²SCAN": 3.39, "HSE06": 3.08, "DD-PBE0": 3.14, "HISS": 3.47, "HSE06, relaxed": 3.09}}], "level_(+2/0)_from_the_conduction_edge_eV": {"r²SCAN": 0.1, "HSE06": -0.08, "DD-PBE0": -0.51, "HISS": -0.39, "HSE06, relaxed": -0.09}, "that_level_with_the_lower_forms_one_hop_away_eV": {"r²SCAN": 0.39, "HSE06": 0.07, "DD-PBE0": -0.36, "HISS": -0.29, "HSE06, relaxed": 0.04}, "stable_charge_at_the_conduction_edge,_before_any_hop": {"r²SCAN": "+2", "HSE06": "0", "DD-PBE0": "0", "HISS": "0", "HSE06, relaxed": "0"}, "those_methods_agree_on_it": false, "levels_with_every_charge_at_the_chosen_site_eV": {"(+2/+1)": {"r²SCAN": 0.56, "HSE06": 0.47, "DD-PBE0": 0.07, "HISS": 0.26, "HSE06, relaxed": 0.46}, "(+1/0)": {"r²SCAN": -0.36, "HSE06": -0.63, "DD-PBE0": -1.08, "HISS": -1.04, "HSE06, relaxed": -0.64}}, "correlation_energy_U_there,_the_second_electron's_level_less_the_first's_eV": {"r²SCAN": -0.92, "HSE06": -1.1, "DD-PBE0": -1.14, "HISS": -1.3, "HSE06, relaxed": -1.1}, "notes": ["At charge +1, in r²SCAN, the highest filled level lies over the conduction edge or within 0.6 eV of it, so in a larger cell the band may take its electrons.", "In HSE06 and relaxed HSE06, the other charge is the stable one after that hop."], "note_on_the_runs": "A run of rough relaxations has up to four, with the time of all and the steps of the longest.", "run_times": ["rough r²SCAN relaxations of a search, in our DFT code, 27 runs (149 to 150 atoms): 67 to 1,350 s each on 4 vCPUs (AMD EPYC, Intel Xeon).", "relaxations with a learned potential, and not DFT, 2 runs (149 atoms): 6 to 8 s each on one shared H100.", "r²SCAN relaxation and single point, in our DFT code, 4 runs (149 to 150 atoms): 114 to 584 s each on 8 vCPUs (AMD EPYC, Intel Xeon).", "single points in HSE06, DD-PBE0, HISS, with the search for lower states, in our DFT code, 4 runs (149 to 150 atoms): 45 to 128 s each on one H100.", "HSE06 relaxation and single point, in our DFT code, 4 runs (149 to 150 atoms): 20 to 51 s each on one H100.", "the molecule O₂ in each method, in our DFT code (2 atoms): 44 s on one H200.", "r²SCAN force constants by finite differences, in our DFT code (150 atoms): 414 s on 8 vCPUs (Intel Xeon).", "single points in r²SCAN, HSE06, DD-PBE0, HISS, with the search for lower states, in our DFT code (150 atoms): 128 s on one H100.", "single points in HSE06, with the search for lower states, in our DFT code (150 atoms): 31 s on one H100."]}